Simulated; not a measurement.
{"formula": "C18H8B2N4S4", "space_group": "P-1", "property": "electric field gradients and quadrupole couplings", "method": {"name": "r²SCAN+rVV10", "program": "dft", "known_error": "In our tests on 74 crystals, 83 quadrupole couplings of various elements lay typically 10% from the measured ones, and within 25% four times in five, though small ones can be far off."}, "notes": ["The gradients are for atoms at rest. Vzz is the tensor's principal value of largest size. A coupling is the size of eQVzz/h, for the isotope's tabulated quadrupole moment Q (Stone, IAEA, INDC(NDS)-0833, 2021). A site's number counts its element's sites in the structure's order.", "Our tests had no ²H, and no ¹⁴N in a molecule. Where water or a CH₃, NH₃ or NH₄ group turns, a measured coupling is an average, and can be far smaller."], "caution": "Some of these results are doubtful; see the notes after them.", "values": {"sites": {"C1": {"Vzz_1e21_V_per_m2": 3.07, "asymmetry": 0.11}, "C2": {"Vzz_1e21_V_per_m2": -2.27, "asymmetry": 0.18}, "C3": {"Vzz_1e21_V_per_m2": -0.88, "asymmetry": 0.15}, "C4": {"Vzz_1e21_V_per_m2": 2.87, "asymmetry": 0.27}, "C5": {"Vzz_1e21_V_per_m2": -2.28, "asymmetry": 0.13}, "C6": {"Vzz_1e21_V_per_m2": 3.32, "asymmetry": 0.15}, "C7": {"Vzz_1e21_V_per_m2": -2.72, "asymmetry": 0.08}, "C8": {"Vzz_1e21_V_per_m2": -2.83, "asymmetry": 0.05}, "C9": {"Vzz_1e21_V_per_m2": 2.85, "asymmetry": 0.27}, "H1": {"Vzz_1e21_V_per_m2": 2.82, "asymmetry": 0.06, "isotope": "2H", "quadrupole_coupling_size_MHz": 0.195, "highest_NQR_line_MHz": 0.149}, "H2": {"Vzz_1e21_V_per_m2": 2.87, "asymmetry": 0.07, "isotope": "2H", "quadrupole_coupling_size_MHz": 0.198, "highest_NQR_line_MHz": 0.152}, "H3": {"Vzz_1e21_V_per_m2": 2.81, "asymmetry": 0.05, "isotope": "2H", "quadrupole_coupling_size_MHz": 0.194, "highest_NQR_line_MHz": 0.148}, "H4": {"Vzz_1e21_V_per_m2": 2.86, "asymmetry": 0.06, "isotope": "2H", "quadrupole_coupling_size_MHz": 0.198, "highest_NQR_line_MHz": 0.151}, "B": {"Vzz_1e21_V_per_m2": 2.68, "asymmetry": 0.85, "Vzz_axis": "at 90° to its shortest bond (to B)", "isotope": "11B", "quadrupole_coupling_size_MHz": 2.63, "highest_NQR_line_MHz": 1.47}, "N1": {"Vzz_1e21_V_per_m2": -8.67, "asymmetry": 0.1, "isotope": "14N", "quadrupole_coupling_size_MHz": 4.29, "highest_NQR_line_MHz": 3.32}, "N2": {"Vzz_1e21_V_per_m2": -8.57, "asymmetry": 0.11, "isotope": "14N", "quadrupole_coupling_size_MHz": 4.24, "highest_NQR_line_MHz": 3.29}, "S1": {"Vzz_1e21_V_per_m2": 15.6, "asymmetry": 0.06, "isotope": "33S", "quadrupole_coupling_size_MHz": 26.1, "highest_NQR_line_MHz": 13.1}, "S2": {"Vzz_1e21_V_per_m2": 15.7, "asymmetry": 0.09, "isotope": "33S", "quadrupole_coupling_size_MHz": 26.3, "highest_NQR_line_MHz": 13.2}}}, "structure": {"cell": {"a": 6.769, "b": 7.12, "c": 10.568, "alpha": 80.98, "beta": 79.33, "gamma": 63.98}, "sites": [["C", "2i", 0.0079, 0.2767, 0.2275], ["C", "2i", 0.0536, 0.9397, 0.337], ["C", "2i", 0.113, 0.9552, 0.002], ["C", "2i", 0.145, 0.079, 0.2782], ["C", "2i", 0.1744, 0.0023, 0.6591], ["C", "2i", 0.2185, 0.665, 0.7672], ["C", "2i", 0.2201, 0.7486, 0.0592], ["C", "2i", 0.2394, 0.07, 0.9486], ["C", "2i", 0.31, 0.8044, 0.7121], ["H", "2i", 0.0788, 0.3851, 0.183], ["H", "2i", 0.3217, 0.0311, 0.2732], ["H", "2i", 0.3244, 0.5108, 0.8069], ["H", "2i", 0.4862, 0.7578, 0.7092], ["B", "2i", 0.0134, 0.3861, 0.5408], ["N", "2i", 0.3, 0.5794, 0.1072], ["N", "2i", 0.3379, 0.1677, 0.9043], ["S", "2i", 0.2097, 0.6917, 0.408], ["S", "2i", 0.2718, 0.1886, 0.5865]], "relaxed_in": "r²SCAN+rVV10", "starting_structure": "a measured one from the Crystallography Open Database"}, "ground_state": {"method": "r²SCAN+rVV10", "program": "dft", "energy_above_hull_meV_per_atom": 424, "magnetic_order": "none"}, "notes_on_the_results": {"notes": ["By Löwdin's projections, B's p orbital along the axis of Vzz holds 0.61 electrons, and the two across it 0.87 each on average. These counts move charge from anions to cations, so they compare only between sites with like neighbours, and to about 0.03 electron. In our tests such counts followed large changes of a gradient, but not always those of about 10%.", "Where the asymmetry is near 1, Vzz's sign and axis say little.", "The remaining notes are on the crystal's structure and ground state.", "In our tests on crystals of molecules, so narrow a gap in r²SCAN+rVV10 was typically 25 to 40% narrower than HSE06's, which may itself be too narrow."]}, "run_times": {"this_property": ["r²SCAN+rVV10 single point with electric field gradients (36 atoms, 100 k-points): 26 s on 16 vCPUs (Intel Xeon).", "r²SCAN+rVV10 single point (36 atoms, 100 k-points): 44 s on 16 vCPUs (Intel Xeon).", "Together these used 19 vCPU-minutes."]}}